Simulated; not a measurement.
{"formula": "Nb3VS6", "space_group": "P6_322", "property": "surface energy and work function", "of": {"face": "(0 0 0 1)", "terminations": ["V, with 3 S at 1.49 Å beneath it as cut", "3 S, with 3 Nb at 1.56 Å beneath it as cut"]}, "method": {"name": "r²SCAN on a slab", "program": "dft", "known_error": "In our r²SCAN tests on four faces of Fe and Ni, work functions were 0.25 to 1.0 eV too low, and Fe's mean surface energy matched measurement; other magnets' are untested."}, "notes": ["Those differ slightly, which adds to the error of any difference between the runs, and can by itself fail a check.", "The slab was started in the crystal's magnetic order, and no other was tried at the face.", "The surface stress is rough: in our test on one face of a metal, it went from 0.8 to 1.9 N/m with the mesh and the thickness.", "The moments are sizes, for each element's outermost atoms, however deep those lie. Each is within a sphere whose radius is about 0.4 of its atom's shortest bond, so a change in that bond at the face changes the value by that alone.", "The cut breaks 10.3 V–S (2.43 Å) and 3.4 Nb–V (3.08 Å) bonds per nm², for the two new faces together.", "The slab's two sides differ, so its energy and stress are their means, and any pair of numbers is in the order of the terminations.", "The slab is bare and stoichiometric. A learned potential (PET-OMat) chose its cut and starting positions, from which r²SCAN relaxed it, with its middle held. A reconstruction may have been missed, and no other thickness was tried.", "The remaining notes are on the crystal's structure and ground state.", "r²SCAN can give a metal moments that are too large, or that the real one lacks, and can choose the wrong order."], "caution": "The crystal's structure or ground state is in some doubt; see the notes after the results.", "values": {"mean_surface_energy_J_per_m2": 1.12, "work_function_eV": [2.89, 6.19], "mean_tensile_surface_stress_averaged_over_directions_N_per_m": -0.1, "outer_atoms_move_out_from_slab_middle_A": [{"V": -0.12}, {"S": -0.02}], "moment_within_spheres_of_topmost_atoms_μB": [{"V": 2.35}, {"V": 1.84}], "their_moment_within_spheres_in_the_crystal_μB": [{"V": 1.8}, {"V": 1.8}]}, "structure": {"cell": {"a": 5.8, "c": 12.218}, "sites": [["Nb", "2a", 0, 0, 0], ["Nb", "4f", "1/3", "2/3", 0.5024], ["V", "2c", "1/3", "2/3", 0.25], ["S", "12i", 0.0032, 0.3346, 0.372]], "relaxed_in": "r²SCAN", "starting_structure": "a calculated one from the Materials Project", "slab": {"atoms": 20, "thickness_A": 12.2, "surface_cell": {"a": 5.8, "b": 5.8, "gamma": 120.0}}}, "ground_state": {"method": "r²SCAN", "program": "dft", "energy_above_hull_meV_per_atom": 0, "magnetic_order": "antiferromagnetic", "kind_of_order_is_decided_in_this_method": false}, "notes_on_the_results": {"notes": ["Another cut of this face gives 0.96 J/m².", "The remaining notes are on the crystal's structure and ground state.", "The magnetic order is undecided, since the lowest states are too close to rank with confidence.", "The ground state's bands, in r²SCAN, touch or overlap only slightly, and that functional can close a real gap."]}, "run_times": {"this_property": ["The learned potential PET-OMat, first guess at the structure, which DFT may not use (20 atoms): 11 s on 4 vCPUs (AMD EPYC).", "The learned potential PET-OMat, screening and relaxations of candidate slabs, 4 runs: from 44 s (at most 96 atoms, 1 face) to 2.9 min (at most 96 atoms, 8 faces) on 16 vCPUs, summing to 8.0 min.", "r²SCAN relaxation in a fixed cell, 6 runs (spin-polarised, cell with vacuum): from 36 s (20 atoms, 49 k-points, 4 steps) to 8.0 min (60 atoms, 21 k-points, 7 steps) on 16 vCPUs (AMD EPYC), summing to 27 min.", "r²SCAN single point, 9 runs (spin-polarised): from 40 s (20 atoms, 100 k-points, cell with vacuum) to 8.8 min (60 atoms, 40 k-points, cell with vacuum) on 16 vCPUs (AMD EPYC), summing to 34 min.", "r²SCAN single point (60 atoms, 50 k-points, spin-polarised, cell with vacuum): 62 min on 16 vCPUs (AMD EPYC).", "Together these used 35 vCPU-hours.", "These runs were for 6 cuts of its faces together."]}}